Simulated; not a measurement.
{"formula": "CaCu2AlSi", "space_group": "Imm2", "property": "plasma frequency and Fermi velocity", "method": {"name": "r²SCAN", "program": "The DFT code and BoltzTraP2 26.3.1", "known_error": "In our tests on 28 metals, its plasma frequencies missed the measured ones by 13% in the median and were mostly too high, most of all in the magnets Fe and FeSn, at 1.7 and 2.6 times the measured."}, "notes": ["BoltzTraP2 interpolated the bands from 408 irreducible k-points. The sums over the Fermi surface are at 300 K, without spin–orbit coupling. The plasma frequency is Drude's, unscreened. All electrons are taken to have one mean free path λ, which isn't calculated. Correlations that make electrons heavier are left out."], "structure": {"cell": {"a": 4, "b": 4.016, "c": 10.533}, "sites": [["Ca", "2a", 0, 0, 0], ["Cu", "2a", 0, 0, 0.3891], ["Cu", "2b", 0, 0.5, 0.7383], ["Al", "2b", 0, 0.5, 0.2532], ["Si", "2a", 0, 0, 0.6112]], "relaxed_in": "r²SCAN", "starting_structure": "a calculated one from the Alexandria database"}, "values": {"plasma_frequency_eV": 5.51, "rms_fermi_velocity_1e5_m_per_s": 7.19, "resistivity_times_mean_free_path_1e-16_ohm_m2": 12.2, "lowest_plasma_frequency_eV": 4.69, "highest_plasma_frequency_eV": 6.34, "resistivity_times_mean_free_path_along_best_axis_1e-16_ohm_m2": 10.5, "resistivity_times_mean_free_path_along_worst_axis_1e-16_ohm_m2": 14.4}, "ground_state": {"method": "r²SCAN", "program": "dft", "energy_above_hull_meV_per_atom": 69, "magnetic_order": "none"}, "notes_on_the_results": {"notes": ["The plasma frequency is 6.34 eV along c, 5.38 along b and 4.69 along a, with a root mean square of 5.51. On their own k-mesh, these sums have 0.38 states per eV and atom at the Fermi level.", "The resistivity times λ is 10.5 × 10⁻¹⁶ Ω m² along c, 12.4 along b and 14.4 along a, with a harmonic mean of 12.2."]}, "run_times": {"this_property": ["r²SCAN single point with band energies, 3 runs (5 atoms, 512 k-points): from 17 s (bands at 152 k-points) to 28 s (bands at 408 k-points) on 4 vCPUs (AMD EPYC), summing to 70 s.", "BoltzTraP2, band interpolation and Boltzmann transport, 2 runs (5 atoms, 4 bands): 10 s (152 irreducible k-points) and 12 s (408 irreducible k-points) on 4 vCPUs (Intel Xeon).", "Together these used 6.1 vCPU-minutes."]}}